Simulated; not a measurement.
{"step": "Si• + H₂ → Si–H + H", "site": "a dangling bond on Si, backed by two Si and one Ge (a centre of the Pb family)", "place": "0.9 Å into the Si₀.₅Ge₀.₅ from interface 1, strained Si₀.₅Ge₀.₅(001) under SiO₂", "stack": "SiO₂ on strained Si₀.₅Ge₀.₅(001)", "series": ["a molecule that passivates one dangling bond and frees an H atom (at H106, a dangling bond on Si, backed by two Si and one Ge (a centre of the Pb family)) in a stack of SiO₂ on strained Si₀.₅Ge₀.₅(001), by the molecule", "the step X• + H₂ → X–H + H (X is the site's own atom), at the dangling bonds in a stack of SiO₂ on strained Si₀.₅Ge₀.₅(001)", "X• + H₂ → X–H + H (X is the site's own atom), at the dangling bond that H106 leaves in a stack of SiO₂ on Si(001) (model 3), and in stacks of the same bonding, by the channel's share of Ge"], "model": "The clean cell has 208 atoms and is 10.9 × 10.9 Å in the plane. It repeats 18 Å of Si₀.₅Ge₀.₅ and 12 Å of amorphous SiO₂, with no vacuum. In the plane the Si₀.₅Ge₀.₅ has r²SCAN's lattice constant of Si (a = 5.444 Å). The alloy is ordered, but its atoms that bond to the film's anions are all Si, and so are those that bear H. Its band edges are those of a 16-atom cell, which in r²SCAN lay within 0.06 eV (about 10% of the gap) of the mean of six random 64-atom ones. The film is one small, fully bonded network of about 2.2 g/cm³, which stands in for the glass. The channel's atoms with one, two and three bonds to O number 2, 5 and 2 at interface 1, and 2, 5 and 0 at interface 2. The cell has the bonds of a model of SiO₂ on Si(001). That is one of 48 networks that were annealed by switching bonds under a model of springs, with six H atoms on chosen sorts of site. The learned potential PET-MAD relaxed the lowest, and r²SCAN chose among eight for a low energy, a clean gap, a small field in the channel and a usual density. The cell was aged until 47 anneals and pushes with PET-MAD proposed nothing that r²SCAN put 0.01 eV lower. r²SCAN then relaxed its atoms and its period. A real interface has many local structures, and this is only one. The disorder of so small a cell leaves a built-in field of about 0.5 V/nm in the film, in HSE06, which shifts its levels with depth.", "method": "Plane-wave PAW DFT in our DFT code, with waves that fade out about a cutoff of 510 eV and end at 561, the one k-point (¼, ¼, ¼) and 0.01 eV of Gaussian smearing. A model of springs sketched routes for this step, with its possible partners and the sides from which they meet. A learned potential followed those, and proposed 3 routes. The meta-GGA r²SCAN took a single point at each one's top, and relaxed the ends of each, with all atoms free in a fixed lattice. It ran a climbing-image nudged elastic band of five inner images on 2 of them, and the one with about the lowest top is given, with a preference for the named bonds and for low ends. The screened hybrid HSE06 then relaxed that route's ends and band again. The values in the double range-separated hybrid HISS and the long-range corrected hybrid LC-ωPBE are single points on HSE06's structures. The values in r²SCAN+rVV10 and the GGA RPBE are single points on r²SCAN's structures. The periodic images of each stage's fitted dipole are removed by this study's own model of layered dielectrics. Every functional's start, top and end were solved with a search for lower electronic states. This is one step at one site of one model, and another mechanism can be lower. The energies have no vibrations, tunnelling or temperature.", "known_errors": "Against 10 measured activation energies of H₂'s reaction with dangling bonds and of the H's loss, with zero-point terms, HSE06 was 0.35 eV off on average (16% of their size). That missed our marks, but beat predicting no change between like cases. The others' mean misses were: HISS 0.36 eV (17%), r²SCAN 0.39 eV (18%). At the Si and Ge of a channel, its barriers counted from H₂ in the gas were on average 0.33 eV too low (21%), and its energies to free an H atom 0.48 eV too high (18%). Some of the measured barriers count from H₂ dissolved in the oxide, which could move that first error by 0.1 eV (6%) either way. Those are all in Si, SiGe, SiC or SiO₂, and no other material's, passivant's or step's energy was checked. In 162 cases drawn at random, a wider search from another seed found a top over 0.1 eV lower in r²SCAN for 11, by up to 1.05 eV (65% of its barrier). In 124 cases, VASP's r²SCAN barrier on the same structures differed by 0.01 eV on average (0.9%). A site alone was relaxed once from the clean stack's structure, with no search for lower forms. ", "notes": ["In HSE06 and r²SCAN the H that is given off ends bonded to Ge93, and not as a free atom.", "In r²SCAN another route's start, with the reactants placed otherwise, lies 0.06 eV under this one's, so the barrier from there is that much higher.", "In HSE06, HISS, LC-ωPBE, r²SCAN and r²SCAN+rVV10 the end has spin or a change of bonds elsewhere in the stack. Its energy then depends on this thin cell, so no barrier or reaction energy uses it.", "In RPBE the end has a hole in the stack's own bands, or on atoms further from the site. Its energy then may depend on this thin cell, so no barrier or reaction energy uses it."], "conventions": "The reaction energy is the end's less the start's. Each is this route's own local minimum, with the reactants or the products side by side, and their lowest form can lie well under it. Atoms keep their numbers in the clean stack, but for added ones and the site's own H, which follow those, and z runs across the layers. Each near atom is given in one periodic image, so a bond may cross the cell's edge. An IAO charge is an atom's charge in our DFT code's intrinsic atomic orbitals.", "bonds_in_HSE06": {"broken": ["Si87–Ge93", "H209–H210"], "formed": ["Ge93–H210", "Si100–H209"]}, "barrier_eV": {"HSE06": 1.13, "HISS": 1.07, "LC-ωPBE": 0.99, "r²SCAN": 1.08, "r²SCAN+rVV10": 1.07, "RPBE": 1.25}, "eV over the neutral dangling bond alone and H₂ in the gas": {"start": {"HSE06": 0.13, "HISS": 0.09, "LC-ωPBE": 0.12, "r²SCAN": 0.13, "r²SCAN+rVV10": 0.04, "RPBE": 0.37}, "top": {"HSE06": 1.25, "HISS": 1.16, "LC-ωPBE": 1.11, "r²SCAN": 1.21, "r²SCAN+rVV10": 1.11, "RPBE": 1.62}}, "eV over the neutral passivated site alone and a free H atom": {"start": {"HSE06": -0.98, "HISS": -0.94, "LC-ωPBE": -0.83, "r²SCAN": -1.12, "r²SCAN+rVV10": -1.18, "RPBE": -0.99}, "top": {"HSE06": 0.15, "HISS": 0.13, "LC-ωPBE": 0.16, "r²SCAN": -0.04, "r²SCAN+rVV10": -0.11, "RPBE": 0.26}}, "reaction_energy_between_the_separated_parts_eV": {"HSE06": 1.11, "HISS": 1.03, "LC-ωPBE": 0.95, "r²SCAN": 1.25, "r²SCAN+rVV10": 1.22, "RPBE": 1.35}, "agreement_of_the_functionals": {"spread_of_the_barrier": "0.26 eV, or 23% of HSE06's barrier"}, "paths": {"HSE06": {"distance_along_it_angstrom": [0.0, 1.74, 2.94, 4.06, 5.06, 6.35, 7.39], "uncorrected_energy_eV": [0.0, 0.04, 0.09, 1.13, 1.09, 0.79, 0.56], "lengths_angstrom": {"Si87–Ge93": [2.4, 2.4, 2.4, 2.4, 2.4, 2.62, 3.36], "Ge93–H210": [5.16, 4.88, 4.21, 4.02, 3.21, 1.76, 1.56], "Si100–H209": [2.96, 2.57, 2.37, 1.49, 1.49, 1.49, 1.49], "H209–H210": [0.74, 0.75, 0.75, 1.95, 2.13, 2.37, 2.88]}}, "r²SCAN": {"distance_along_it_angstrom": [0.0, 1.0, 1.9, 2.64, 3.81, 4.33, 5.17], "uncorrected_energy_eV": [0.0, 0.02, 0.16, 1.08, 0.94, 0.61, 0.48], "lengths_angstrom": {"Si87–Ge93": [2.41, 2.41, 2.4, 2.4, 2.48, 2.81, 3.35], "Ge93–H210": [4.6, 4.12, 3.49, 3.35, 2.23, 1.62, 1.56], "Si100–H209": [2.63, 2.57, 2.16, 1.52, 1.49, 1.49, 1.49], "H209–H210": [0.75, 0.75, 0.76, 1.58, 2.25, 2.53, 2.88]}}}, "hydrogen's_vibrations_in_r²SCAN": {"moving_atoms_with_all_others_held": ["H209", "H210"], "harmonic_modes_per_cm": {"start": [98, 231, 306, 387, 404, 4322], "top": ["470i", 178, 395, 459, 620, 1931], "end": [585, 621, 634, 720, 1946, 2126], "H₂ in the gas": [4437]}, "zero_point_energy_to_add_eV": {"barrier": {"H": -0.134, "D": -0.095}, "top_over_H₂_in_the_gas": {"H": -0.05, "D": -0.04}, "reverse_barrier": {"H": -0.189, "D": -0.134}, "reaction_energy": {"H": 0.055, "D": 0.039}}}, "rates": {"about": "Estimates as (kT/h) exp(−barrier/kT), with any zero-point term above, and with no entropy or tunnelling. They are for atoms that already lie as at that end, so the supply of a reactant isn't in them. A barrier under 0.15 eV has none, nor has a path with no top between its ends, or an end that is held or that lies over a dip. The isotope ratio is from the harmonic partition functions of the modes above. An error of 0.1 eV is a factor of 18 at 125 °C, and of 6 at 400 °C.", "forward at 125 °C": {"log10_per_second": {"HSE06": 0.3, "HISS": 1.1, "LC-ωPBE": 2.1, "r²SCAN": 0.9, "r²SCAN+rVV10": 1.1, "RPBE": -1.2}, "spread_in_decades": 3.3, "rate_over_that_with_D_for_every_moving_H": 4.6}, "forward at 400 °C": {"log10_per_second": {"HSE06": 5.7, "HISS": 6.1, "LC-ωPBE": 6.7, "r²SCAN": 6.1, "r²SCAN+rVV10": 6.1, "RPBE": 4.8}, "spread_in_decades": 1.9, "rate_over_that_with_D_for_every_moving_H": 2.8}}, "electrons_in_HSE06": {"gap of Si₀.₅Ge₀.₅, eV": 0.74, "start": {"iao_charges": {"H209": -0.02, "H210": 0.02, "Si100": -0.05}, "hirshfeld_spins": {"Si100": 0.55}, "localised orbitals over the valence edge of Si₀.₅Ge₀.₅": [{"eV": 0.83, "spin": "down", "filling": 0.0, "largest_shares": {"Si100": 0.38}}]}, "top": {"iao_charges": {"H209": -0.07, "H210": 0.0, "Si100": 0.06}, "hirshfeld_spins": {"H210": 0.75}}, "end": {"iao_charges": {"H209": -0.06, "H210": -0.06, "Si100": 0.06}, "hirshfeld_spins": {"Si87": 0.44}}}, "ends_in_HSE06": {"start": [{"atom": "H209", "bonds_angstrom": {"H210": 0.745}}, {"atom": "H210", "bonds_angstrom": {"H209": 0.745}}, {"atom": "Si100", "bonds_angstrom": {"Si105": 2.297, "Si92": 2.3, "Ge93": 2.374}, "bond_angles_degrees": [100.6, 114.3, 115.9]}], "end": [{"atom": "H209", "bonds_angstrom": {"Si100": 1.49}}, {"atom": "H210", "bonds_angstrom": {"Ge93": 1.563}}, {"atom": "Si100", "bonds_angstrom": {"H209": 1.49, "Si105": 2.295, "Si92": 2.308, "Ge93": 2.386}, "bond_angles_degrees": [97.1, 104.6, 107.9, 109.4, 117.0, 119.8]}]}, "near_atoms_in_HSE06_angstrom": {"start": {"H210": [-0.6, -2.01, 1.01], "H209": [-0.62, -2.66, 0.64], "O172": [1.32, -0.28, 2.0], "O108": [-1.01, 1.58, -1.6], "O197": [-2.98, 0.18, -0.22], "Si97": [-2.5, 0.92, -1.58], "Si100": [0.71, -2.38, -1.99], "O174": [2.63, -2.09, 0.44], "O203": [1.72, 2.9, -0.68], "O192": [-2.64, -1.13, 1.99], "Si135": [2.33, -1.53, 1.94], "O107": [-2.21, -0.24, -2.67], "Si138": [-3.29, 0.22, 1.36], "Si90": [-0.29, 1.92, -3.09], "O171": [3.51, 0.95, -0.6], "Si123": [3.02, 2.33, 0.08], "Si105": [2.03, -3.38, -0.4], "Ge93": [2.33, -1.07, -3.14], "Si98": [0.93, 3.53, -1.95], "O206": [1.66, -2.75, 2.78], "Si101": [4.02, 0.1, -1.89], "Ge82": [0.87, 0.32, -4.48], "O200": [1.47, -4.41, 0.75], "Si134": [-3.28, -2.49, 2.58], "Si117": [1.29, -4.27, 2.36], "Si92": [-0.49, -3.8, -3.34], "O204": [-3.15, -3.78, 1.61], "O190": [-2.19, -4.76, -0.59], "O183": [-0.23, -4.67, 2.72], "O145": [-2.56, -2.78, 3.98], "Si131": [-3.56, -4.29, 0.13], "Si99": [-1.47, -5.38, -1.91], "Si87": [3.62, -2.42, -4.65]}, "top, those over 0.1 Å from the start": {"H210": [0.0, 0.0, 0.0], "H209": [-0.26, -1.44, -1.28]}, "end, those over 0.1 Å from the start": {"H210": [1.13, 0.38, -1.52], "H209": [-0.62, -1.84, -0.97], "O108": [-1.09, 1.66, -1.65], "Si100": [0.47, -2.47, -1.77], "O171": [3.69, 1.0, -0.48], "Ge93": [1.83, -0.64, -2.47], "O200": [1.53, -4.48, 0.82]}}, "other_routes_in_r²SCAN": ["Its top lies 0.02 eV over the given one's."], "run_times": ["r²SCAN relaxation in our DFT code (208 atoms): 57 s on 16 vCPUs (AMD EPYC).", "r²SCAN single point with a search for lower states in our DFT code, 5 runs (207 to 209 atoms): 113 to 292 s each on 16 vCPUs (AMD EPYC, Intel Xeon).", "sketches of the reaction's routes from a model of springs: 2 s on 2 vCPUs (AMD EPYC).", "searches for saddles and their ends with a learned potential, and not DFT (209 atoms): 71 s on one shared H100.", "r²SCAN single point in our DFT code, 3 runs (209 atoms): 58 to 62 s each on 16 vCPUs (AMD EPYC).", "r²SCAN relaxation of a reaction's end in our DFT code, 8 runs (207 to 209 atoms): 114 to 489 s each on 16 vCPUs (AMD EPYC, Intel Xeon).", "r²SCAN elastic band in our DFT code, 2 runs (209 atoms): 730 to 1,895 s each on 32 vCPUs (AMD EPYC).", "HSE06 relaxation in our DFT code (208 atoms): 292 s on 16 vCPUs (AMD EPYC).", "HSE06 single point with a search for lower states in our DFT code, 5 runs (207 to 209 atoms): 30 to 43 s each on one H200.", "HSE06 relaxation of a reaction's end in our DFT code, 3 runs (207 to 209 atoms): 18 to 34 s each on one H200.", "HSE06 elastic band in our DFT code (209 atoms): 206 s on one H200.", "HISS single point with a search for lower states in our DFT code, 4 runs (207 to 209 atoms): 46 to 57 s each on one H200.", "HISS single point with a search for lower states in our DFT code (208 atoms): 64 s on one H100.", "RPBE single point with a search for lower states in our DFT code, 5 runs (207 to 209 atoms): 84 to 148 s each on 16 vCPUs (AMD EPYC, Intel Xeon).", "r²SCAN+rVV10 single point with a search for lower states in our DFT code, 5 runs (207 to 209 atoms): 103 to 191 s each on 16 vCPUs (AMD EPYC).", "LC-ωPBE single point with a search for lower states in our DFT code, 5 runs (207 to 209 atoms): 62 to 81 s each on one H200.", "r²SCAN displacements of hydrogen in our DFT code, 3 runs (209 atoms): 500 to 1,148 s each on 16 vCPUs (AMD EPYC, Intel Xeon)."]}